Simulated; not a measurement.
{"material": "amorphous SiO₂/largely crystalline HfO₂ with an oxide layer of 50% Hg and 50% Sc", "family": "dipole layers between amorphous silica and largely crystalline hafnia", "design": {"dopant": "Sc", "codopant": "Hg", "share": 50}, "added_cations_1e14_per_cm2": {"Hg": 3.63, "Sc": 3.63}, "method": "Learned potentials made this structure. NEP89 quenched the two films, and PET-MAD relaxed them, and then, with every mass set to 25 u, melted the middle of the stack at 5000 K, held it at 3200 K for 4.5 ps, cooled it to 1400 K in 9 ps and then to 100 K, and relaxed it. r²SCAN at 500 eV (PAW, Γ point, dipole correction) then relaxed it for up to 12 steps, towards 0.12 eV/Å. Atoms tagged 0 stayed where the potentials put them, and those tagged 2 moved as one body. The undoped stacks' and crystalline oxides' values were calculated beforehand in the DFT code, with the same PAW files. A threshold shift is the vacuum step of a blank, which is the same stack with a layer of HfO₂, less this stack's.", "check_against_measurements": "This method missed its check: for six elements, differences between mean shifts were 0.32 V off, where 0.25 was allowed and predicting no change gives 0.44. That supports a large change's direction, and not its size. The other quantities are unchecked. No measured shift was compared for Hg. Measured with Sc alone, in other stacks: −0.05 V for a whole film of its oxide, with fixed charge taken out (Adachi et al., ECS Transactions 11(4), 157, 2007).", "limits": "There is no silicon channel, gate metal or fixed charge, and the layer was put at the interface by hand. The potentials have no explicit long-range electrostatics. PET-MAD's energies favour large dipoles more than r²SCAN's do, so it probably exaggerates differences between layers. The slab's free faces can set its gap. The melt's height is fixed by an assumed volume for each oxide, which the added thickness mostly repeats.", "note": "This is one small glass. Its step scatters from glass to glass by 0.6 to 1.2 V, depending on the layer, so only the mean of many is a prediction. A state's shares are as the DFT code divides it among the atoms, and another division would give other shares.", "zero_of_the_shifts": "The blank only adds HfO₂ to HfO₂, which should shift nothing, yet its vacuum step lies 0.26 ± 0.05 V from that of the stack with no layer, for an unknown cause. So the zero of these shifts is unsure by about that much, and those from the blank were mostly more negative than the measured ones.", "r2SCAN": {"vacuum_step_hafnia_less_silica_eV": -1.615, "slab_gap_eV": 1.82, "highest_filled_state_shares": {"Si": 0.01, "O": 0.84, "Hf": 0.01, "Hg": 0.12, "Sc": 0.02}, "lowest_empty_state_shares": {"Si": 0.01, "O": 0.48, "Hf": 0.05, "Hg": 0.44, "Sc": 0.02}, "threshold_shift_V": -0.226, "largest_force_left_eV_per_angstrom": 0.53, "dopants": {"Hg": {"effective_coordination_number": 2.87, "oxygen_bond_angstrom": 2.128, "share_of_its_oxygens_on_Si": 0.42, "share_of_its_oxygens_on_Hf": 0.75}, "Sc": {"effective_coordination_number": 5.08, "oxygen_bond_angstrom": 2.055, "share_of_its_oxygens_on_Si": 0.35, "share_of_its_oxygens_on_Hf": 0.65}}, "Si_O_Si_bridges": 41, "oxygens_on_one_Si": 15, "O_O_bonds": 0}, "structure_from_the_learned_potentials": {"cell_angstrom": [10.5, 10.5, 29.0], "elements": "Si O O O O Si Si O O O Si O Si O O Si Si O Si Si O O O O O O O Si O O Si O O O O O O O Si O Si Si O O Si O Si O O O O Si O O O O Si O O O Si O O Si O O Si O O Si Si Si O O O O Hf O O Hf Hf O O O O O Hf O O O O O Hf O O O Hf O O O O O O Hf O O Hf Hf Hf O O O O O Hf O O Hf Hf Hf O O Hf O O Hf O O O O Hf Hf O O Hf O Hf O Hf Hf O Hf Hf O O O Hg O Sc O O Sc Hg O Sc O Sc O O O Hg Hg", "tags": "111110100100100011010101010011010011110010011010100100100001111001011011112111211211121112121122212211112122121221111112222221212122112222122222111111111111111111", "positions_angstrom": [[7.002, 4.045, 15.004], [6.196, 7.412, 14.318], [0.841, 9.351, 12.32], [7.188, 9.102, 11.897], [7.38, 2.608, 15.704], [1.683, 9.349, 5.96], [9.308, 6.637, 9.662], [3.358, 4.165, 8.555], [4.925, 0.256, 5.717], [8.904, 7.799, 10.699], [9.61, 0.079, 6.144], [5.833, 0.377, 8.184], [2.823, 2.284, 11.504], [0.012, 7.313, 8.836], [5.95, 8.423, 5.388], [5.747, 9.278, 8.454], [8.464, 2.393, 10.099], [1.465, 3.083, 11.62], [7.364, 8.308, 6.232], [1.968, 2.881, 16.248], [2.105, 6.207, 7.803], [9.993, 4.288, 12.444], [8.967, 1.576, 5.966], [5.647, 0.701, 12.163], [4.511, 8.769, 7.509], [5.361, 8.717, 9.897], [7.072, 8.589, 7.815], [4.584, 9.181, 5.914], [8.044, 0.992, 10.9], [2.616, 0.68, 11.945], [1.116, 0.447, 8.265], [3.714, 2.825, 12.754], [8.209, 4.13, 6.656], [3.106, 8.949, 5.236], [9.606, 5.301, 10.511], [3.757, 6.488, 9.816], [7.707, 3.554, 11.042], [8.951, 2.977, 18.101], [8.014, 2.541, 6.888], [8.266, 6.064, 8.556], [4.748, 7.618, 13.621], [0.682, 6.831, 7.431], [0.907, 7.991, 6.353], [8.748, 7.931, 13.536], [8.049, 7.72, 12.084], [1.533, 2.036, 8.25], [7.152, 0.228, 12.08], [8.243, 2.182, 8.46], [1.488, 5.04, 10.138], [2.145, 10.183, 7.272], [6.48, 2.259, 6.48], [1.848, 9.903, 11.189], [10.131, 0.107, 7.701], [10.202, 5.732, 6.775], [3.273, 3.864, 16.046], [7.892, 6.78, 6.063], [8.597, 5.654, 7.007], [3.987, 2.076, 7.29], [8.492, 9.428, 5.824], [10.018, 2.834, 10.173], [0.331, 4.092, 10.915], [2.915, 8.756, 10.852], [7.277, 5.225, 16.096], [5.31, 1.259, 6.921], [0.48, 10.253, 5.266], [3.463, 2.126, 10.018], [3.064, 2.584, 8.488], [1.201, 10.44, 9.808], [0.378, 2.644, 19.724], [2.675, 5.5, 9.123], [4.213, 7.815, 10.627], [8.362, 4.651, 12.081], [7.886, 0.513, 13.595], [9.108, 8.134, 18.041], [2.038, 9.266, 21.95], [7.307, 0.162, 20.059], [5.48, 6.685, 19.674], [2.008, 10.441, 18.152], [9.037, 9.266, 21.948], [7.9, 7.318, 15.302], [0.152, 4.118, 18.37], [3.789, 8.94, 23.762], [3.885, 0.198, 20.111], [2.006, 5.264, 18.157], [0.279, 0.142, 20.109], [2.034, 1.293, 21.748], [9.038, 1.549, 19.613], [0.257, 5.372, 20.098], [7.506, 9.19, 16.113], [5.537, 4.014, 21.948], [2.172, 2.595, 17.841], [9.038, 4.018, 21.952], [7.267, 4.173, 18.32], [7.045, 7.879, 19.467], [3.787, 1.247, 23.702], [0.286, 6.499, 23.713], [3.789, 10.379, 22.232], [3.819, 6.392, 14.148], [7.288, 6.498, 23.708], [2.039, 4.018, 21.947], [5.118, 0.837, 15.116], [3.752, 7.704, 19.146], [5.554, 2.953, 18.014], [5.604, 1.521, 19.579], [0.29, 3.688, 23.761], [0.509, 7.854, 19.623], [5.537, 7.794, 23.338], [0.287, 10.381, 22.233], [3.633, 4.415, 14.116], [7.286, 3.688, 23.763], [9.137, 0.26, 18.057], [0.287, 8.942, 23.761], [9.035, 1.294, 21.751], [3.771, 2.662, 19.78], [3.851, 4.076, 18.357], [0.499, 3.605, 16.242], [7.248, 2.706, 19.853], [2.05, 6.602, 19.665], [9.051, 6.822, 19.561], [9.037, 7.794, 23.339], [9.039, 6.545, 21.754], [3.789, 6.498, 23.71], [5.537, 2.542, 23.338], [5.535, 1.293, 21.752], [0.287, 1.248, 23.704], [2.078, 1.348, 19.626], [7.286, 8.939, 23.762], [5.99, 0.289, 17.747], [5.535, 6.541, 21.755], [5.532, 4.102, 14.397], [9.038, 2.543, 23.337], [2.037, 7.795, 23.342], [3.773, 5.322, 20.126], [9.07, 5.425, 18.169], [0.288, 5.133, 22.239], [5.538, 9.264, 21.946], [3.788, 5.132, 22.237], [7.288, 1.247, 23.709], [6.846, 0.678, 15.757], [7.288, 5.13, 22.236], [2.036, 6.545, 21.757], [2.038, 2.543, 23.334], [7.289, 10.381, 22.235], [3.787, 3.689, 23.762], [7.609, 6.118, 12.056], [8.065, 4.226, 13.735], [4.088, 9.58, 18.046], [4.866, 7.344, 12.011], [7.594, 9.453, 18.297], [7.275, 5.386, 20.04], [1.173, 8.54, 16.442], [10.189, 4.57, 14.546], [1.496, 6.888, 15.243], [5.436, 5.444, 18.137], [4.217, 0.512, 13.433], [9.613, 6.218, 15.293], [0.216, 9.402, 18.362], [4.051, 9.064, 13.84], [2.097, 1.704, 15.127], [1.606, 5.049, 14.166], [1.67, 10.306, 15.654], [9.766, 10.277, 13.11]]}, "structure_after_r2SCAN": {"cell_angstrom": [10.5, 10.5, 29.0], "elements": "Si O O O O Si Si O O O Si O Si O O Si Si O Si Si O O O O O O O Si O O Si O O O O O O O Si O Si Si O O Si O Si O O O O Si O O O O Si O O O Si O O Si O O Si O O Si Si Si O O O O Hf O O Hf Hf O O O O O Hf O O O O O Hf O O O Hf O O O O O O Hf O O Hf Hf Hf O O O O O Hf O O Hf Hf Hf O O Hf O O Hf O O O O Hf Hf O O Hf O Hf O Hf Hf O Hf Hf O O O Hg O Sc O O Sc Hg O Sc O Sc O O O Hg Hg", "tags": "111110100100100011010101010011010011110010011010100100100001111001011011112111211211121112121122212211112122121221111112222221212122112222122222111111111111111111", "positions_angstrom": [[7.27, 4.162, 14.78], [6.495, 7.481, 14.193], [0.942, 9.357, 12.322], [7.263, 9.134, 11.971], [7.638, 2.821, 15.704], [1.683, 9.349, 5.96], [9.288, 6.665, 9.649], [3.358, 4.165, 8.555], [4.925, 0.256, 5.717], [8.848, 7.844, 10.629], [9.61, 0.079, 6.144], [5.833, 0.377, 8.184], [2.987, 2.177, 11.384], [0.012, 7.313, 8.836], [5.95, 8.423, 5.388], [5.747, 9.278, 8.454], [8.511, 2.391, 10.06], [1.58, 2.885, 11.379], [7.364, 8.308, 6.232], [2.343, 2.433, 15.778], [2.105, 6.207, 7.803], [10.187, 4.146, 12.273], [8.967, 1.576, 5.966], [5.718, 0.723, 12.088], [4.511, 8.769, 7.509], [5.391, 8.694, 9.902], [7.072, 8.589, 7.815], [4.584, 9.181, 5.914], [8.151, 0.989, 10.878], [2.798, 0.594, 11.864], [1.116, 0.447, 8.265], [3.881, 2.832, 12.554], [8.209, 4.13, 6.656], [3.106, 8.949, 5.236], [9.601, 5.343, 10.543], [3.791, 6.444, 9.826], [7.787, 3.566, 10.963], [9.356, 2.3, 17.663], [8.014, 2.541, 6.888], [8.266, 6.064, 8.556], [4.99, 7.61, 13.657], [0.682, 6.831, 7.431], [0.907, 7.991, 6.353], [9.063, 7.932, 13.375], [8.113, 7.73, 12.079], [1.533, 2.036, 8.25], [7.222, 0.262, 12.048], [8.243, 2.182, 8.46], [1.5, 5.062, 10.142], [2.145, 10.183, 7.272], [6.48, 2.259, 6.48], [1.927, 9.869, 11.152], [10.131, 0.107, 7.701], [10.202, 5.732, 6.775], [3.597, 3.483, 15.667], [7.892, 6.78, 6.063], [8.597, 5.654, 7.007], [3.987, 2.076, 7.29], [8.492, 9.428, 5.824], [10.067, 2.847, 10.007], [0.463, 3.972, 10.814], [2.935, 8.671, 10.83], [7.51, 5.441, 15.727], [5.31, 1.259, 6.921], [0.48, 10.253, 5.266], [3.622, 2.02, 9.911], [3.064, 2.584, 8.488], [1.239, 10.421, 9.8], [0.767, 2.015, 19.293], [2.675, 5.5, 9.123], [4.265, 7.771, 10.638], [8.555, 4.694, 11.908], [7.99, 0.619, 13.546], [9.191, 7.486, 17.284], [2.381, 8.65, 21.459], [7.646, -0.433, 19.614], [5.819, 6.052, 19.178], [2.301, 9.779, 17.61], [9.38, 8.65, 21.457], [8.341, 7.254, 15.19], [0.528, 3.482, 17.952], [4.131, 8.324, 23.272], [4.189, -0.438, 19.623], [2.346, 4.639, 17.716], [0.638, -0.5, 19.614], [2.377, 0.677, 21.257], [9.414, 0.929, 19.187], [0.602, 4.756, 19.622], [7.816, 9.254, 15.751], [5.88, 3.398, 21.457], [2.508, 1.981, 17.331], [9.381, 3.402, 21.461], [7.624, 3.457, 17.862], [7.36, 7.289, 18.974], [4.13, 0.631, 23.212], [0.629, 5.883, 23.222], [4.132, 9.763, 21.741], [4.069, 6.39, 14.279], [7.631, 5.882, 23.217], [2.382, 3.402, 21.456], [5.43, 0.925, 14.96], [4.068, 7.065, 18.632], [5.878, 2.256, 17.542], [5.879, 0.908, 19.155], [0.633, 3.072, 23.271], [0.736, 7.183, 18.897], [5.88, 7.177, 22.847], [0.629, 9.765, 21.742], [3.926, 4.388, 13.895], [7.629, 3.072, 23.273], [9.45, -0.349, 17.656], [0.63, 8.325, 23.27], [9.378, 0.678, 21.261], [4.075, 2.049, 19.312], [4.19, 3.469, 17.904], [0.858, 3.099, 15.778], [7.589, 2.095, 19.372], [2.346, 5.997, 19.183], [9.284, 6.205, 18.967], [9.38, 7.178, 22.848], [9.382, 5.929, 21.263], [4.132, 5.882, 23.219], [5.88, 1.926, 22.847], [5.878, 0.677, 21.261], [0.63, 0.632, 23.214], [2.414, 0.681, 19.121], [7.628, 8.323, 23.272], [6.147, -0.287, 17.436], [5.878, 5.925, 21.264], [5.827, 4.098, 14.127], [9.38, 1.926, 22.847], [2.379, 7.179, 22.851], [4.106, 4.729, 19.641], [9.414, 4.751, 17.666], [0.631, 4.517, 21.748], [5.881, 8.648, 21.455], [4.131, 4.515, 21.746], [7.631, 0.631, 23.218], [7.113, 0.692, 15.636], [7.631, 4.514, 21.746], [2.379, 5.929, 21.266], [2.38, 1.927, 22.843], [7.632, 9.765, 21.744], [4.13, 3.073, 23.271], [7.706, 6.118, 12.078], [8.34, 4.136, 13.546], [4.35, 8.906, 17.493], [4.908, 7.306, 12.031], [7.81, 8.968, 17.844], [7.632, 4.808, 19.552], [0.812, 8.394, 15.667], [10.488, 4.295, 14.287], [1.63, 6.844, 14.545], [5.794, 4.748, 17.688], [4.34, 0.476, 13.435], [9.971, 5.976, 14.95], [0.471, 8.821, 17.753], [4.225, 9.033, 13.93], [2.579, 1.315, 14.614], [1.908, 4.819, 13.773], [1.706, 10.064, 15.102], [9.822, 10.263, 13.07]]}, "run_times": ["melt and quench of 2 cells with the learned potential PET-MAD, 64 runs (162 atoms): 2,800 to 8,957 s each on 4 vCPUs (AMD EPYC, Intel Xeon).", "r²SCAN relaxation, 122 runs (162 atoms): 133 to 1,452 s each on 16 vCPUs (AMD EPYC, Intel Xeon).", "HSE06 single point, 2 runs (162 atoms): 422 to 810 s each on 16 vCPUs (AMD EPYC, Intel Xeon)."]}